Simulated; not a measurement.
{"series": "XPS lines: Interstitial H, in a stack of monoclinic HfO₂(010) between W(110) electrodes with 5.6 more O per nm², by its depth", "what_changes": "its depth. The atom with the hole differs too, as each member says", "about": "These values are gathered from the members' own records, and the series may have further members that aren't given here. A pair of members is compared in the methods that have both. The methods disagree on it if two put it in opposite orders, each by more than any stated margin, and it's otherwise too close to tell if one is within that margin. Signs are counted likewise. A percentage is null where the mean size is within the margin. Agreement between methods doesn't show that they're right.", "quantities": [{"quantity": "the change that the defect makes in an atom's W 4f binding energy, in eV", "methods_and_checks": ["XPS binding energies by ΔSCF in VASP 6.6.1, with plane waves to 420 eV and PAW potentials, in the meta-GGA r²SCAN, the meta-GGA LAK and the GGA PBEsol, each self-consistent. A binding energy is the total energy with one core electron taken from one atom, less the ground state's, with the atoms held. The valence electrons relax about the hole. The hole is spherical and has no spin, and the other core electrons are frozen, so there are no multiplets, spin–orbit splittings, satellites or widths. The structures were relaxed beforehand in our DFT code's r²SCAN. The runs have the one k-point (¼, ¼, 0), 0.2 eV of Gaussian smearing and no spin. The electron goes to the Fermi level, so the cell stays neutral. The hole's periodic images are removed by this study's own model of a Gaussian charge between grounded plates, with the oxide's calculated optical permittivity. The metal's electrons screen the hole, partly on its own atom, whose gain is counted in the bands within about 1 eV of the Fermi level. Holes are made only in the metal and within about 5.5 Å of it, since in so small a cell a further one and its images can pull the oxide's conduction band down to the Fermi level. The defect has the lowest form that a search found near its site, from starts that were built by rule or proposed by learned potentials. It's named as it was built, and its bonds show what it became. Only a few of the added and near atoms have a hole. Most near ones were picked for a bond to an added atom or for the largest change of their potential in our DFT code, so they aren't typical. The Fermi level sets its charge. Its own images are removed by that model too, with the static permittivity and a charge that is fitted to the far atoms' levels. Each binding energy is calculated as a difference from the same line in a gas, and put on an absolute scale by the measured W 4f₇/₂ at 37.92 eV in W(CO)₆ (as given in Chen, Lawrence Berkeley Laboratory preprint LBL-11443, 1980). A shift uses no measured value. Against measurements, this study's HSE06 values (r²SCAN's at metals) were off on average by 0.32 eV (28.4%) in 55 shifts of atoms at interfaces or defects (with the right sign in 50 of the 51 of 0.3 eV or more), 0.33 eV (12.1%) in 16 shifts between layers (with the right sign in 16 of the 16 of 0.3 eV or more) and 0.42 eV (42% of a typical shift of 1 eV) in 38 lines counted from another element's or from a metal's Fermi level. Our marks are 25% with nine right signs in ten for each of the first two groups, and 0.5 eV for the third. By those, the first misses. Without GeO₂'s values, whose miss led us to change Ge's PAW file, the first group was 0.29 eV (26.6%) off, and the first misses. 49 more measured values have no calculated one. A measured peak's assignment to a bonding is itself often inferred, and some were measured on another shell, as Ga's and Ge's 3d. Of the shifts in the first two groups, W's 3 were 0.08 eV (22%) off, too small. As a test of the frozen core, HSE06's shifts between gas molecules were set against all-electron ΔSCF in PySCF: W 4f was, in one shift, 0.20 eV (5%) too large. Each value is one atom's, in one small model, and atoms of one bonding differ by a few tenths of an eV in a glass. The core is frozen but for the hole."], "members": [{"member": "interstitial H, 3.3 Å into the electrode from the electrode's outer plane at interface 1: W50, bonded to the added H, with bonds to ten W and one H", "r²SCAN": 0.11, "LAK": 0.13, "PBEsol": 0.09}, {"member": "interstitial H, 3.3 Å into the electrode from the electrode's outer plane at interface 1: W51, bonded to the added H, with bonds to ten W and one H", "r²SCAN": 0.11, "LAK": 0.13, "PBEsol": 0.09}, {"member": "interstitial H, 1.3 Å outside the electrode's outer plane at interface 1: W71, bonded to the added H, with bonds to seven W, one H and one O", "r²SCAN": 0.13, "LAK": 0.15, "PBEsol": 0.11}], "agreement": {"margin": 0.1, "all methods": {"on_each_member's_sign": {"agree": 1, "disagree": 0, "too_close_to_tell": 2}, "on_each_pair's_order": {"agree": 0, "disagree": 0, "too_close_to_tell": 3}}, "LAK against r²SCAN": {"on_each_member's_sign": {"agree": 3, "disagree": 0}, "on_each_pair's_order": {"agree": 0, "disagree": 0, "too_close_to_tell": 3}, "mean_difference": 0.02, "mean_absolute_difference_as_percent_of_the_mean_size": 17.1, "mean_absolute_difference_in_changes_between_members_as_percent_of_their_mean_size": null}, "PBEsol against r²SCAN": {"on_each_member's_sign": {"agree": 1, "disagree": 0, "too_close_to_tell": 2}, "on_each_pair's_order": {"agree": 0, "disagree": 0, "too_close_to_tell": 3}, "mean_difference": -0.02, "mean_absolute_difference_as_percent_of_the_mean_size": 17.1, "mean_absolute_difference_in_changes_between_members_as_percent_of_their_mean_size": null}}}]}